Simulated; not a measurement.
{"formula": "Ti2Au3Zn", "space_group": "P-3m1", "property": "plasma frequency and Fermi velocity", "method": {"name": "r²SCAN", "program": "The DFT code and BoltzTraP2 26.3.1", "known_error": "In our tests on 28 metals, its plasma frequencies missed the measured ones by 13% in the median and were mostly too high, most of all in the magnets Fe and FeSn, at 1.7 and 2.6 times the measured."}, "notes": ["BoltzTraP2 interpolated the bands from 846 irreducible k-points. The sums over the Fermi surface are at 300 K, without spin–orbit coupling. The plasma frequency is Drude's, unscreened. All electrons are taken to have one mean free path λ, which isn't calculated. Correlations that make electrons heavier are left out.", "These are the figures of the magnetic order that is given, and can change much with that order.", "The remaining notes are on the crystal's structure and ground state.", "r²SCAN can give a metal moments that are too large, or that the real one lacks, and can choose the wrong order."], "caution": "The crystal's structure or ground state is in some doubt; see the notes after the results.", "values": {"plasma_frequency_eV": 2.83, "rms_fermi_velocity_1e5_m_per_s": 3.05, "resistivity_times_mean_free_path_1e-16_ohm_m2": 21.3, "lowest_plasma_frequency_eV": 2.77, "highest_plasma_frequency_eV": 2.95, "resistivity_times_mean_free_path_along_best_axis_1e-16_ohm_m2": 19.6, "resistivity_times_mean_free_path_along_worst_axis_1e-16_ohm_m2": 22.3, "spin_polarisation_of_current_percent": -20}, "structure": {"cell": {"a": 4.547, "c": 11.109}, "sites": [["Ti", "1a", 0, 0, 0], ["Ti", "1b", 0, 0, 0.5], ["Ti", "2d", "1/3", "2/3", 0.1447], ["Au", "2c", 0, 0, 0.2523], ["Au", "2d", "1/3", "2/3", 0.4017], ["Au", "2d", "1/3", "2/3", 0.8862], ["Zn", "2d", "1/3", "2/3", 0.6458]], "relaxed_in": "r²SCAN", "starting_structure": "a calculated one from the Alexandria database"}, "ground_state": {"method": "r²SCAN", "program": "dft", "energy_above_hull_meV_per_atom": 67, "magnetic_order": "ferromagnetic"}, "notes_on_the_results": {"notes": ["The plasma frequency is 2.77 eV in the ab plane and 2.95 along c, with a root mean square of 2.83.", "The resistivity times λ is 22.3 × 10⁻¹⁶ Ω m² in the ab plane and 19.6 along c, with a harmonic mean of 21.3.", "The mean plasma frequency is 1.79 eV for the majority spin and 2.19 eV for the minority spin, which add in squares. In these sums the two spins have 0.37 and 0.18 states per eV and atom, with root-mean-square velocities of 2.35 and 4.13 × 10⁵ m/s. With one relaxation time, the current's spin polarisation is 20%, in favour of the minority spin.", "The remaining notes are on the crystal's structure and ground state.", "The crystal's relaxation moved far from the starting structure."]}, "run_times": {"this_property": ["r²SCAN single point with band energies, 8 runs (12 atoms, 576 k-points, spin-polarised): from 26 s (bands at 54 k-points) to 2.4 min (bands at 320 k-points) on 16 vCPUs (Intel Xeon), summing to 10 min.", "BoltzTraP2, band interpolation and Boltzmann transport, 4 runs (12 atoms, 13 bands): from 4 s (54 irreducible k-points) to 7 s (846 irreducible k-points) on 4 vCPUs (AMD EPYC), summing to 21 s.", "Together these used 2.7 vCPU-hours."]}}